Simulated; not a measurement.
{"formula": "GdPdBi", "space_group": "F-43m", "property": "the elastic constants, and the bulk, shear and Young's moduli", "method": {"name": "small strains, starting from the crystal as relaxed in vdW-DF3-opt2", "program": "VASP 6.6.1", "run_in": "vdW-DF3-opt2", "as_run": ["VASP strained the relaxed crystal, in vdW-DF3-opt2."], "in_general": "The cell is strained slightly along each independent direction, its atoms are relaxed, and the elastic constants are read from the stresses, in the ground state's own method and magnetic order. The moduli are Hill's means for a dense polycrystal at 0 K. They say how a perfect crystal gives at first, and nothing of when it yields or breaks. Our DFT code, VASP or ABINIT gives the forces and stresses, and our own scripts fit the constants to them. Outside our DFT code they also relax the atoms, and they correct VASP's stress for its cutoff."}, "notes": ["VASP strained the relaxed crystal, in vdW-DF3-opt2."], "structure": {"cell": {"a": 6.718}, "sites": [["Gd", "4a", 0, 0, 0], ["Pd", "4c", 0.25, 0.25, 0.25], ["Bi", "4b", 0.5, 0.5, 0.5]], "relaxed_in": "vdW-DF3-opt2", "starting_structure": "a calculated one from the Materials Project"}, "values": {"bulk_modulus_in_GPa": 81, "shear_modulus_in_GPa": 37, "Young's_modulus_in_GPa": 96}, "notes_on_the_results": {"notes": ["Elastic constants in GPa (atoms relaxed under strains of about 2%, averaged over magnetic domains): C₁₁ = 131, C₁₂ = 56.3, C₄₄ = 36.6.", "A polycrystal, by Hill's mean: bulk modulus 81.1 GPa, shear modulus 36.8 GPa, Young's modulus 96.0 GPa, Poisson's ratio 0.30."]}, "run_times": {"this_calculation": ["The learned potential PET-OMat, finite-difference Hessian to precondition DFT's relaxation, 5 runs (6 atoms): 7 to 8 s each on 4 vCPUs (AMD EPYC), summing to 38 s.", "VASP, vdW-DF3-opt2 relaxation in a fixed cell for the elastic constants, 5 runs (6 atoms, 14×14×14 k-mesh, spin-polarised): from 25 min (2 steps) to 2.9 h (3 steps) on 16 vCPUs, summing to 10 h.", "Together these used 163 vCPU-hours."]}}